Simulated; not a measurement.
{"formula": "RbPbMoF6", "space_group": "Imma", "property": "orbital make-up of the electronic states", "method": {"name": "r²SCAN+U (U = 2.7 eV on Mo), with Löwdin's projections of the states", "program": "our DFT code", "known_error": "In our tests on eleven compounds of Cr to Ni, VASP's U, which acts on other orbitals than our DFT code's, gave the d states 1 to 9 points more of the valence edge, in one made the lowest empty state another band's, and moved the d states' centre up by up to 0.4 eV and the anion's p down by up to 0.6 in the five where those were compared, while another choice of orbitals often changes a share by 10 to 60% of itself."}, "notes": ["Our DFT code projects the states on free atoms' orbitals, made orthogonal by Löwdin's method, and our own script averages over energy, so counts and shares are approximate.", "A shell's centre is the mean energy of the middle 80% of its filled states, over all its element's atoms, and its marks are the means around their 10% and 90% points. Its count includes its share of the bonds, so a formally empty shell has one too.", "What a shell has below the lowest energy that is counted, as in the 2s bands of N, O and F, is left out, so its count can be short.", "Energies are from the valence-band top, and states are counted down to −12 eV, or −17 for Rb 4p and Pb 6s. A shell may have gaps between its marks, so its centre is a mean and needn't be a level. Weight in a distant band can pull a mark far out, and the centre too.", "The U lowers the filled states of the shell that it acts on and raises the empty ones, so these figures depend on its size.", "The shares of the highest filled and the lowest empty state are means over any states that are degenerate with them. Those within 0.3 eV can differ, since a flatter band nearby can outweigh that state.", "The rest of the states lies in shells that aren't named, such as most elements' outer s, or in no orbital, as between the atoms. Most metals' empty p shells aren't projected on, so their neighbours' counts and shares take in part of that weight.", "These states are calculated without spin–orbit coupling, which would split Pb 6p and Rb 4p.", "The remaining notes are on the crystal's structure and ground state.", "The gap in r²SCAN+U may be too narrow, but a U on Mo or W can also open a gap in a crystal that is really a metal.", "r²SCAN+U can choose the wrong magnetic order, or give one to a crystal that really has none."], "caution": "The crystal's structure or ground state is in some doubt; see the notes after the results.", "structure": {"cell": {"a": 7.669, "b": 7.992, "c": 10.776}, "sites": [["Rb", "4e", 0, 0.25, 0.5943], ["Pb", "4a", 0, 0, 0], ["Mo", "4c", 0.25, 0.25, 0.25], ["F", "4e", 0, 0.25, 0.1755], ["F", "4e", 0, 0.25, 0.8762], ["F", "16j", 0.2148, 0.071, 0.3833]], "relaxed_in": "r²SCAN+U (U = 2.7 eV on Mo)", "starting_structure": "a calculated one from the Alexandria database"}, "values": {"filled_shells": {"Rb 4p": {"electrons_per_atom": 6.0, "centre_eV": -9.48, "lower_mark_eV": -9.5, "upper_mark_eV": -9.4}, "Pb 6s": {"electrons_per_atom": 1.9, "centre_eV": -5.85, "lower_mark_eV": -7.9, "upper_mark_eV": -1.6}, "Pb 6p": {"electrons_per_atom": 0.7, "centre_eV": -4.59, "lower_mark_eV": -6.6, "upper_mark_eV": -2.6}, "Mo 4d": {"electrons_per_atom": 3.9, "centre_eV": -2.66, "lower_mark_eV": -6.6, "upper_mark_eV": -0.1}, "F 2p": {"electrons_per_atom": 5.6, "centre_eV": -4.2, "lower_mark_eV": -6.5, "upper_mark_eV": -2.7}}, "shares_within_0.3_eV_of_the_valence_band_top_percent": {"Mo 4d": 63, "F 2p": 33, "Pb 6s": 1, "the rest": 3}, "shares_within_0.3_eV_of_the_conduction_band_bottom_percent": {"Pb 6p": 47, "Mo 4d": 25, "F 2p": 6, "the rest": 22}, "shares_of_the_highest_filled_state_percent": {"Mo 4d": 53, "F 2p": 39, "Pb 6s": 5, "the rest": 2}, "shares_of_the_lowest_empty_state_percent": {"Pb 6p": 43, "Mo 4d": 26, "F 2p": 6, "the rest": 25}, "other_spins_edge_below_the_valence_band_top_eV": 1.24, "other_spins_edge_above_the_conduction_band_bottom_eV": 0.15, "top_and_bottom_have_opposite_spins": false}, "ground_state": {"method": "r²SCAN+U", "program": "our DFT code", "energy_above_hull_meV_per_atom": 31, "magnetic_order": "ferromagnetic", "kind_of_order_is_decided_in_this_method": false}, "notes_on_the_results": {"notes": ["The highest energy at which Rb 4p holds most of the states is −9.35 eV, and the next band begins 1.15 eV above that.", "The remaining notes are on the crystal's structure and ground state.", "The magnetic order is undecided, since the lowest states are too close to rank with confidence.", "The gap depends on the order: in r²SCAN+U and on the same k-points, another state, with opposed spins and no net moment, has a gap that is 0.11 eV wider."]}, "run_times": {"this_property": ["Our DFT code, r²SCAN+U single point with density of states (18 atoms, 5×5×5 k-mesh, 10×10×10 k-mesh for the density of states, spin-polarised): 2.5 min on 16 vCPUs (Intel Xeon)."]}}